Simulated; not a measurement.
{"formula": "AgAlSe2", "space_group": "I-42d", "property": "piezoelectric response", "method": {"name": "r²SCAN, from the Berry phases and stresses of strained cells, the Born charges and the vibrations at Γ, at 0 K", "program": "dft", "known_error": "In our tests of r²SCAN on three crystals like wurtzite, d₃₃ was 2 to 20% from the measured one, and a soft crystal's coefficients, or those whose electrons' and atoms' parts largely cancel, can be much further off."}, "notes": ["The coefficients are the independent ones of one domain, in Voigt's notation, with x along a and y in the plane of a and b. e is for a held strain, and d for a free crystal.", "The remaining notes are on the crystal's structure and ground state.", "r²SCAN puts Cu's and Ag's filled d levels too high, so such a compound's gap is typically 0.6 to 1.1 eV too narrow, and can close."], "caution": "Some of these results are doubtful; see the notes after them.", "structure": {"cell": {"a": 6.001, "c": 10.935}, "sites": [["Ag", "4a", 0, 0, 0], ["Al", "4b", 0, 0, 0.5], ["Se", "8d", 0.2875, 0.25, 0.125]], "relaxed_in": "r²SCAN", "starting_structure": "a measured one from the Crystallography Open Database"}, "values": {"largest_longitudinal_e_C_per_m2": 0.24, "largest_longitudinal_d_pC_per_N": 5.6, "largest_shear_d_pC_per_N": 13.1, "size_of_hydrostatic_d_pC_per_N": 0.0, "largest_longitudinal_g_mV_m_per_N": 72.0, "largest_thickness_coupling_k2_percent": 0.9, "largest_shear_thickness_coupling_k2_percent": 4.6, "largest_clamped_film_e31f_C_per_m2": 0.3, "largest_harvesting_figure_GPa": 1.2, "e_C_per_m2": {"e14": 0.28, "e36": 0.07}, "d_pC_per_N": {"d14": 13.1, "d36": 2.8}, "elastic_constants_GPa": {"C11": 78.3, "C12": 51.2, "C13": 51.7, "C33": 69.2, "C44": 21.4, "C66": 26.5}}, "ground_state": {"method": "r²SCAN", "program": "dft", "energy_above_hull_meV_per_atom": 0, "magnetic_order": "none"}, "notes_on_the_results": {"notes": ["The longitudinal e is largest in size along (x, y, z) = (0.58, 0.58, 0.58), at +0.24 C/m². Of that, −0.64 comes from the electrons with the atoms held, and +0.88 from the atoms' shifts.", "A plate's most nearly longitudinal thickness vibration has a coupling k² of up to 0.9%, with the plate's normal along (x, y, z) = (0.57, 0.57, 0.59). Along it, the static permittivity with the cell held is 8.4, and the stiffness against stretching is 90 GPa. A shear thickness vibration's k² is up to 4.6%, with the normal along the lattice's [110].", "In a film that its substrate holds in the plane, the transverse coefficient e₃₁,f, which is the charge on its faces for a stretch in the plane, is up to 0.30 C/m² in size, with the film's normal along (x, y, z) = (0.55, 0.55, 0.63). The harvesting figure e₃₁,f²/ε is up to 1.2 GPa, with the normal along (x, y, z) = (0.55, 0.55, 0.63), where the film's relative permittivity is 8.5.", "In size, the largest longitudinal d is 5.6 pC/N, along (x, y, z) = (0.58, 0.58, 0.58). The largest voltage coefficient g of a plate with electrodes on its faces, which is d over the free crystal's permittivity, both along its normal, is 72.0 mV m/N, along (x, y, z) = (0.57, 0.57, 0.59). The largest shear coefficient of any cut is 13.1 pC/N in size, with the field along a, and the shear in the plane normal to the field. The crystal isn't polar, so an equal pressure on all sides gives no polarisation.", "The electrons' and the atoms' parts largely cancel, so e and the figures that follow from it are rough."]}, "run_times": {"this_property": ["r²SCAN DFPT Γ-point phonons, permittivity and Born charges with their ground state (8 atoms, 75 k-points, 672-point k-mesh for the field's response in a reduced basis): 12 min on 16 vCPUs (Intel Xeon).", "r²SCAN single point with Berry-phase polarisation, 5 runs (8 atoms, 6×6×6 k-mesh): 34 to 92 s each on 4 vCPUs, summing to 4.6 min.", "Together these used 3.6 vCPU-hours."]}}